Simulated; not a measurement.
{"property": "adsorption energy", "adsorbate": "GaCl3", "adsorbate_name": "gallium trichloride", "adsorbate_formula": "Cl3Ga", "surface": "α-cristobalite SiO₂(101) with 4.9 single silanols per nm²", "series": ["Adsorption of compounds of Ga on α-cristobalite SiO₂(101) with 4.9 single silanols per nm², changing the ligands", "Adsorption of the compounds MCl3 on α-cristobalite SiO₂(101) with 4.9 single silanols per nm², changing the central atom M", "Adsorption of GaCl3 on hydroxylated crystalline oxides, changing the oxide", "Adsorption of GaCl3 on hydroxylated SiO₂, changing its form and face", "Adsorption of GaCl3 on the metals, nitrides and oxides that meet in selective deposition, changing the surface"], "definition": "The energy of the slab with one adsorbate, less those of the relaxed clean slab and the free adsorbate, so that a negative one means binding. It has no zero-point, thermal or spin–orbit term.", "method": "Plane-wave PAW DFT, with a dipole correction and Gaussian smearing of 0.01 eV, extrapolated to none. r²SCAN+rVV10 relaxed the slabs at a cutoff of 570 eV with the Γ point. rev-vdW-DF2, RPBE-D3, HSE06-D3 and ωB97M-V are self-consistent single points on those structures, at 510 eV (570 for ωB97M-V). D3 is the dftd3 library's, with zero damping for RPBE and Becke–Johnson damping for HSE06. The free adsorbate is in a box, at Γ. The DFT code's cutoffs are the middle of a smooth edge, and its single points have its search for lower electronic states. The slab's runs have no spin, and that with the adsorbate was tested for a magnetic state.", "slab": "The slab was cut from the bulk crystal, with two sheets of tetrahedra. Its lowest layers are held at the bulk's places, and their cut bonds are capped with H. Its top was annealed with the learned potential PET-MAD-S 1.6, and r²SCAN+rVV10 then chose among several forms. Its cell has 64 O, 32 Si and 16 H, and one adsorbate on one side, which is 0.61 per nm².", "search": "The learned potential PET-MAD with D3 and another learned potential proposed poses from 208 starts and 48 further moves. DFT took a few steps in 10 trials, and went on to relax 4. The search was for the whole molecule, and didn't look for its reactions, whose products may lie much lower. Starts were put in contact, so a barrier may lie between the gas and a structure here.", "known_errors": "Against 14 measured energies of small molecules on hydroxylated silica, r²SCAN+rVV10 failed our check. It missed them by 0.51 eV on average (95% of their mean), mostly binding too strongly, and changes between like cases by 0.30 eV (326%). The other methods' errors in the energies were 83% in rev-vdW-DF2, 78% in RPBE-D3, 101% in HSE06-D3 and 93% in ωB97M-V. All but one of those cases set a powder against the best site of a small patch of glass, which has deep hollows and strained Si. They leave out additions across a Si–O bond, by a rule made after the first results. On quartz, the one crystal, r²SCAN+rVV10's error was 5%. None of those adsorbates had Cl or Ga. In 76 adsorptions of molecules on silicon and, less often, its oxide and nitride, mostly weak ones, the mean differences from our values corrected to CCSD(T) were 8% (0.05 eV) for r²SCAN+rVV10, 10% for rev-vdW-DF2, 12% for ωB97M-V, 15% for RPBE-D3 and 17% for HSE06-D3. In 70 random cases, two searches that were at least as thorough as this one differed by over 0.05 eV in five (by up to 1.2 eV, or about 50%), and in a sixth only one of them found a minimum with the molecule whole. So a lower structure is missed in a few per cent or more. In 25 cases, 1.3 to 2 times the area moved the energy by 0.02 eV on average (1%), and 0.19 at most. In 27 cases on nine crystalline faces, a slab half as thick again moved it by 0.01 eV on average (1%) and 0.08 at most, but on rutile TiO₂(110) the thickness moved it by up to 0.3 eV (12%).", "notes": ["The energies count from a single molecule, but its vapour can be largely dimers or larger clusters, from which it would bind less strongly."], "adsorption_energy_eV": {"r²SCAN+rVV10": -1.3, "rev-vdW-DF2": -1.09, "RPBE-D3": -0.97, "HSE06-D3": -1.33, "ωB97M-V": -1.27}, "agreement": "The 5 functionals agree on the sign. They span 0.36 eV, or 28% of r²SCAN+rVV10's value.", "log10_of_the_desorption_rate_per_s": {"about": "Only an estimate, which takes the binding energy for the barrier. Its prefactor of 1e16 per second is assumed, and could be off by two or three powers of ten. Each 0.1 eV of error in the energy is about another, and r²SCAN+rVV10 mostly binds too strongly, so the true rate is probably higher, and may lie outside the range. A reaction may come first.", "150 °C": {"r²SCAN+rVV10": 1, "range_over_the_functionals": [0, 4]}, "300 °C": {"r²SCAN+rVV10": 5, "range_over_the_functionals": [4, 7]}}, "in_r²SCAN+rVV10": {"geometry": {"about": "A bond here is a distance within 0.4 Å of the sum of two covalent radii, or 0.3 Å with H.", "binding": "Its Ga is bonded to 1 O of the surface. It accepts 2 hydrogen bonds.", "bonds_to_the_surface": {"adsorbate Ga (which had bonds to 3 Cl) to surface O (which had bonds to 1 H and 1 Si)": {"ang": [2.0], "bond_index_ICOBI": [0.38]}}, "hydrogen_bonds_ang": [{"surface O–H···Cl": 2.26}, {"surface O–H···Cl": 2.41}], "height_of_its_lowest_Cl_over_the_outermost_O_ang": 1.5, "its_most_changed_bonds_free_and_adsorbed_ang": {"Ga–Cl": [[2.1, 2.159], [2.1, 2.151], [2.1, 2.121]]}, "angles_free_and_adsorbed_deg": {"at its bonded Ga": [[120.0, 120.0, 120.0], [115.4, 116.2, 117.3]]}, "largest_move_in_the_slab_but_for_H_ang": {"O": 0.33}, "shortest_distance_to_its_periodic_images_ang": 9.56}, "parts_of_the_energy_eV": {"straining_the_slab": 0.3, "straining_the_adsorbate": 0.29, "joining_the_two_in_those_shapes": -1.89}, "rVV10's_term_within_the_whole_eV": -0.24, "bader_charges_e": {"net_on_the_adsorbate's_atoms": -0.05, "at_its_closest_bonds_before_and_after": {"adsorbate Ga (which had bonds to 3 Cl)": [1.61, 1.72], "surface O (which had bonds to 1 H and 1 Si)": [-1.45, -1.45]}}, "dipole_of_the_free_adsorbate_debye": 0.0, "shift_of_the_vacuum_level_on_adsorption_eV": 0.46, "vibrations": {"about": "Harmonic and unscaled. The slab is fixed but for atoms bonded to the adsorbate (unless 6.5 or more times as heavy as their partner), so some modes are partly the slab's. The zero-point change is with all of it fixed. The adsorbed list has only modes with over 12% of their kinetic energy on the adsorbate, so it may lack the Ga–O stretching against the surface, in which mostly the slab's lighter atom moves. Modes against the surface are rough, and those under 100 cm⁻¹ aren't listed.", "free_per_cm": [464, 464, 378, 138, 125, 125], "adsorbed_per_cm": [435, 408, 357, 188, 144, 136, 103], "change_of_zero_point_energy_on_adsorption_eV": 0.02}, "other_relaxed_structures": [{"binding": "Its Ga is bonded to 1 O of the surface. It accepts 2 hydrogen bonds.", "closest_bonds": ["adsorbate Ga (which had bonds to 3 Cl) to surface O (which had bonds to 1 H and 1 Si), 1.99 Å"], "energy_from_the_same_zero_eV": -1.27}], "structure": {"about": "In Å, from the slab's nearest atom, with z along the outward normal.", "cell_ang": [[12.857, 0.0, 0.0], [-2.052, 12.692, 0.0], [0.0, 0.0, 29.0]], "adsorbate": ["Ga -0.45 0.51 1.88", "Cl -2.01 -0.92 2.29", "Cl 1.37 0.20 2.92", "Cl -1.08 2.55 1.58"], "nearest_atoms_of_the_slab": ["O 0.00 0.00 0.00", "H -3.30 -0.42 0.50", "H -3.25 2.97 0.60", "H 0.04 -0.97 -0.11", "O -3.60 0.04 -0.30", "O -3.93 3.49 0.14", "Si 0.17 0.89 -1.42", "O -1.17 1.70 -1.70", "O 1.43 1.87 -1.28", "O -2.30 5.14 -1.24"]}}, "orbital_levels_from_the_vacuum_eV": {"about": "A thin slab's edges differ from a thick crystal's, and may be those of either face. An empty level within 1.2 eV of the vacuum is left out.", "r²SCAN+rVV10": {"clean_slab_over_the_whole_zone": {"highest_filled": -8.31, "lowest_empty": -1.59}, "free_adsorbate": {"highest_filled": -8.37, "lowest_empty": -2.71}, "with_the_adsorbate_on_the_mesh": {"highest_filled": -8.2, "lowest_empty": -2.22, "shares_of_those_on_the_adsorbate": [0.98, 0.51]}}, "HSE06": {"clean_slab_over_the_whole_zone": {"highest_filled": -9.17, "lowest_empty": -1.4}, "free_adsorbate": {"highest_filled": -9.06, "lowest_empty": -2.45}, "with_the_adsorbate_on_the_mesh": {"highest_filled": -8.86, "lowest_empty": -1.98, "shares_of_those_on_the_adsorbate": [0.98, 0.45]}}}, "runs_below": "They are those on the slab with its adsorbate, and any that ran out of memory. The references' had like inputs, and are left out with their warnings. The first steps were stopped after six on purpose, which the DFT code can call a failure.", "run_times": ["relaxations with a learned potential, and not DFT (116 atoms): 26 s on one shared H100.", "search for poses with the learned potential PET-MAD-S 1.6.0 and D3 (116 atoms): 2,343 s on 16 vCPUs (AMD EPYC).", "r²SCAN+rVV10 first steps from several poses in the DFT code, 3 runs (116 atoms): 167 to 369 s each on 8 vCPUs (AMD EPYC).", "r²SCAN+rVV10 relaxation, 4 runs (116 atoms): 99 to 197 s each on 8 vCPUs (AMD EPYC).", "r²SCAN+rVV10 forces at displaced structures, for vibrations, in the DFT code (116 atoms): 932 s on 8 vCPUs (AMD EPYC).", "r²SCAN+rVV10 single point, 2 runs (116 atoms): 122 to 284 s each on 8 vCPUs (AMD EPYC).", "rev-vdW-DF2 and RPBE single points (116 atoms): 51 s on 8 vCPUs (AMD EPYC).", "HSE06 single point (116 atoms): 23 s on one H200.", "ωB97M-V single point (116 atoms): 26 s on one H200."]}